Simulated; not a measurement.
{"formula": "Ta3O7F", "space_group": "Cmmm", "property": "Seebeck coefficient against doping and temperature", "of": {"carriers": "electrons"}, "method": {"name": "Boltzmann equation at a constant relaxation time, on r²SCAN's bands with spin–orbit coupling", "program": "The DFT code and BoltzTraP2 26.3.1", "known_error": "In our only tests with gaps over 1 eV in r²SCAN, on three oxides and TiCoSb, whose gaps reach 2.2 eV, it fell short of all 14 measured coefficients, typically by a third."}, "notes": ["BoltzTraP2 interpolated the bands from 440 k-points that symmetry leaves distinct, and misses further points near the edges by about 1 meV.", "Each mass is that of one parabolic band with as many electrons and the same conductivity or Seebeck coefficient.", "The values without an axis are for grains of all orientations side by side.", "While one sign of carrier conducts, the coefficient depends on how the relaxation time changes with energy, and not on its length. The second set of values has scattering in proportion to the density of states, which in doped crystals missed measurements by more, nearly always falling short, and sometimes had the wrong sign.", "The highest power factor is sought among the dopings of 10¹⁷ to 10²¹ per cm³ that give the coefficient the carriers' own sign, and leave the Fermi level within 0.5 eV of the gap.", "Doping only moves the Fermi level in the static crystal's bands, which is crude at 10²¹ per cm³. Phonon drag and polarons are left out, and whether the crystal can be so doped or so heated isn't calculated.", "The remaining notes are on the crystal's structure and ground state.", "The gap in r²SCAN is typically 20 to 30% too narrow, by our tests."], "caution": "The crystal's structure or ground state is in some doubt; see the notes after the results.", "values": {"net_doping_per_cm3": [1e+18, 1e+19, 1e+20, 1e+21], "seebeck_coefficient_microvolt_per_K": {"300 K": [-536, -340, -161, -38], "600 K": [-628, -430, -237, -77], "900 K": [-678, -480, -284, -111]}, "seebeck_coefficient_with_scattering_by_density_of_states_microvolt_per_K": {"300 K": [-466, -272, -110, -19], "600 K": [-573, -376, -191, -43], "900 K": [-628, -430, -237, -67]}, "seebeck_coefficient_by_axis_microvolt_per_K": {"a": {"300 K": [-525, -329, -149, -28], "600 K": [-608, -410, -216, -55], "900 K": [-651, -453, -257, -78]}, "b": {"300 K": [-531, -335, -154, -29], "600 K": [-615, -417, -223, -58], "900 K": [-658, -460, -264, -87]}, "c": {"300 K": [-540, -344, -166, -41], "600 K": [-635, -438, -245, -83], "900 K": [-688, -489, -294, -120]}}, "conductivity_over_relaxation_time_1e18_per_ohm_m_s": {"300 K": [0.054, 0.54, 5.3, 43], "600 K": [0.05, 0.5, 4.9, 41], "900 K": [0.046, 0.46, 4.5, 40]}, "conductivity_over_relaxation_time_by_axis_1e18_per_ohm_m_s": {"a": {"300 K": [0.031, 0.3, 2.8, 16], "600 K": [0.025, 0.25, 2.3, 15], "900 K": [0.021, 0.21, 2.0, 14]}, "b": {"300 K": [0.027, 0.27, 2.5, 16], "600 K": [0.023, 0.23, 2.2, 15], "900 K": [0.02, 0.2, 1.9, 14]}, "c": {"300 K": [0.11, 1.1, 10, 95], "600 K": [0.1, 1.0, 10, 93], "900 K": [0.098, 0.98, 9.7, 91]}}, "fermi_level_above_the_conduction_band_bottom_eV": {"300 K": [-0.09, -0.03, 0.05, 0.24], "600 K": [-0.25, -0.13, 0.0, 0.23], "900 K": [-0.42, -0.24, -0.06, 0.21]}, "conductivity_mass_in_electron_masses": {"300 K": [0.52, 0.52, 0.54, 0.66], "600 K": [0.57, 0.57, 0.58, 0.68], "900 K": [0.61, 0.61, 0.62, 0.71]}, "seebeck_mass_in_electron_masses": {"300 K": [1.4, 1.4, 1.5, 1.3], "600 K": [1.4, 1.4, 1.4, 1.3], "900 K": [1.4, 1.4, 1.4, 1.4]}, "highest_power_factor_over_relaxation_time_1e10_W_per_m_K2_s": {"300 K": 14, "600 K": 32, "900 K": 52}, "doping_at_that_power_factor_per_cm3": {"300 K": 2e+20, "600 K": 3e+20, "900 K": 5e+20}, "seebeck_coefficient_at_that_power_factor_microvolt_per_K": {"300 K": -133, "600 K": -157, "900 K": -154}, "gap_of_these_bands_eV": 2.78}, "structure": {"cell": {"a": 6.443, "b": 10.71, "c": 3.843}, "sites": [["Ta", "2a", 0, 0, 0], ["Ta", "4i", 0, 0.302, 0], ["O", "2d", 0, 0, 0.5], ["O", "4j", 0, 0.3147, 0.5], ["O", "8p", 0.1913, 0.1463, 0], ["F", "2b", 0.5, 0, 0]], "relaxed_in": "r²SCAN", "starting_structure": "a calculated one from the Materials Project"}, "ground_state": {"method": "r²SCAN", "program": "dft", "energy_above_hull_meV_per_atom": 0, "magnetic_order": "none"}, "notes_on_the_results": {"notes": ["The bands have a gap of 2.78 eV, against a gap of 2.79 eV without spin–orbit coupling.", "Within 0.3 eV of their bottom, the conduction bands have minima at the zone-boundary point k = (0.5, 0.5, 0) (2 valleys), at the zone-boundary point k = (0, 1, 0) (one valley, 0.04 eV higher) and at a point near k = (0.28, 1, 0) (2 valleys, 0.21 eV higher). Here k is in the reciprocal axes of the conventional cell. Valleys with a barrier of under 15 meV between them count as one.", "The remaining notes are on the crystal's structure and ground state.", "Learned potentials relaxed some other structures of this formula and put them higher, and DFT didn't calculate them, so one may still be lower."]}, "run_times": {"this_property": ["r²SCAN+SOC single point with band energies, 3 runs (11 atoms, 72 k-points): from 13 s (bands at 60 k-points) to 20 s (bands at 188 k-points) on 16 vCPUs (AMD EPYC), summing to 53 s.", "BoltzTraP2, band interpolation and Boltzmann transport (11 atoms, 11 bands, 440 irreducible k-points): 8 s on 4 vCPUs (Intel Xeon).", "BoltzTraP2, band interpolation and search for valleys (11 atoms, 11 bands, 440 irreducible k-points): 4 s on 4 vCPUs (Intel Xeon).", "Together these used 15 vCPU-minutes."]}}